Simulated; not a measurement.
{"formula": "Ni5GaAl2", "space_group": "I4/mmm", "property": "electric field gradients and quadrupole couplings", "method": {"name": "r²SCAN", "program": "our DFT code", "known_error": "In our tests on 74 crystals, 83 quadrupole couplings of various elements lay typically 10% from the measured ones, and within 25% four times in five, though small ones can be far off."}, "notes": ["The gradients are for atoms at rest. Vzz is the tensor's principal value of largest size. A coupling is the size of eQVzz/h, for the isotope's tabulated quadrupole moment Q (Stone, IAEA, INDC(NDS)-0833, 2021). A site's number counts its element's sites in the structure's order."], "caution": "Some of these results are doubtful; see the notes after them.", "structure": {"cell": {"a": 4.036, "c": 11.193}, "sites": [["Ni", "2a", 0, 0, 0], ["Ni", "8g", 0, 0.5, 0.1249], ["Ga", "2b", 0, 0, 0.5], ["Al", "4e", 0, 0, 0.2442]], "relaxed_in": "r²SCAN", "starting_structure": "a calculated one from the Alexandria database"}, "values": {"sites": {"Ni1": {"Vzz_1e21_V_per_m2": -0.18, "asymmetry": 0.0, "isotope": "61Ni", "quadrupole_coupling_size_MHz": 0.721, "highest_NQR_line_MHz": 0.361}, "Ni2": {"Vzz_1e21_V_per_m2": -1.96, "asymmetry": 0.65, "isotope": "61Ni", "quadrupole_coupling_size_MHz": 7.68, "highest_NQR_line_MHz": 4.1}, "Ga": {"Vzz_1e21_V_per_m2": 1.22, "asymmetry": 0.0, "isotope": "69Ga", "quadrupole_coupling_size_MHz": 5.04, "highest_NQR_line_MHz": 2.52}, "Al": {"Vzz_1e21_V_per_m2": 0.06, "asymmetry": 0.0, "Vzz_axis": "along c", "isotope": "27Al", "quadrupole_coupling_size_MHz": 0.227, "highest_NQR_line_MHz": 0.068}}}, "ground_state": {"method": "r²SCAN", "program": "our DFT code", "energy_above_hull_meV_per_atom": 53, "magnetic_order": "none"}, "notes_on_the_results": {"notes": ["By Löwdin's projections, Al's p orbital along the axis of Vzz holds 0.87 electrons, and the two across it 0.82 each on average. These counts move charge from anions to cations, so they compare only between sites with like neighbours, and to about 0.03 electron. In our tests an imbalance of under 0.2 electron followed the gradient poorly.", "The gradient at Ni1 and Ni2 is less sure than the known error says. In our repeats of gradients over 0.3 × 10²¹ V/m² that passed our other checks, our DFT code's and VASP's sizes differed by over a quarter at 17 of 48 sites of Ni and 12 of 44 of Ir, against 4% of all others.", "At Ni1, Ni2 and Ga, a coarser mesh of k-points may change the gradient by up to a quarter, or by 0.04 × 10²¹ V/m² where it is small.", "The remaining notes are on the crystal's structure and ground state.", "The crystal lies 53 meV per atom above another structure of this formula, one from OQMD in space group Cmmm."]}, "run_times": {"this_property": ["Our DFT code, r²SCAN single point with electric field gradients (8 atoms, 4,608 k-points): 13 s on 16 vCPUs (AMD EPYC).", "Our DFT code, r²SCAN single point with electric field gradients (8 atoms, 2,048 k-points): 46 s on 4 vCPUs (Intel Xeon).", "Our DFT code, r²SCAN single point (8 atoms, 972 k-points): 32 s on 4 vCPUs (Intel Xeon).", "Together these used 8.7 vCPU-minutes."]}}